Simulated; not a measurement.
{"formula": "V5Cr4Mn", "space_group": "P4/mmm", "property": "optical response and colour of a metal", "method": {"name": "r²SCAN", "program": "dft", "known_error": "In our tests on 21 metals, its reflectance near 633 nm missed the measured one by 4 percentage points in the median, but by 19 to 28 in copper, TiN and AuAl₂, and in an earlier test by 38 in VN."}, "notes": ["The spectrum is that of independent particles, without local fields or spin–orbit coupling. The free electrons' damping isn't calculated, but taken as 0.1 eV. The transitions between bands are smeared by 0.1 eV, and their lifetimes, which would smooth peaks and dips, are left out.", "A reflectance is a flat surface's at normal incidence, and the colour is that of its mirror reflection in daylight. They and ε are means over polarisations. The film is free-standing and has that mean ε, and the sunlight is AM1.5G. The sphere is far smaller than the wavelength, and a value for a range is a mean over photon energy.", "These are the figures of the magnetic order that is given, and can change much with that order. The plasma energy and colour can be far off if the moments are false.", "The lowest plasmon is taken as the first energy at which ε₁ rises through zero with an ε₂ under 2, or under 5 if that zero is sharp. The strongest peak of energy loss can lie far higher. Over 8 eV ε₁ often grazes zero, so the plasmon can be many eV wide, and another zero could have counted. Its energy hasn't been tested against measurement.", "The remaining notes are on the crystal's structure and ground state.", "r²SCAN puts the magnetic metals Cr, Fe and Co too low in energy beside many of their compounds, so one that has been made can seem unstable, most of all where that element is among its competing phases.", "r²SCAN can give a metal moments that are too large, or that the real one lacks, and can choose the wrong order."], "values": {"unscreened_plasma_energy_of_free_electrons_eV": 5.29, "least_unscreened_plasma_energy_over_polarisations_eV": 4.35, "polarisation_of_plasmon_and_onset": "across c", "lowest_plasmon_eV": 10.37, "interband_onset_eV": null, "reflectance_percent": {"450 nm": 57, "550 nm": 53, "633 nm": 51, "650 nm": 51}, "permittivity_at_633_nm": {"ε1": 17, "ε2": 23}, "interband_ε2": {"0.5 eV": 37, "0.75 eV": 20, "1 eV": 19, "1.25 eV": 12, "1.5 eV": 13, "2 eV": 23, "3 eV": 33, "5 eV": 9.3}, "colour_CIELAB": {"L*": 78, "a*": -1, "b*": -4, "C*": 4}, "sunlight_absorbed_by_an_opaque_piece_percent": 43, "daylight_through_a_10_nm_film_percent": 15, "width_of_hyperbolic_range_eV": 0.0, "absorption_of_a_small_sphere_in_water_um2_per_um3": {"400 to 700 nm": 6.8, "700 to 1350 nm": 6.2}, "mean_interband_ε2_from_800_to_2500_nm": 18}, "structure": {"cell": {"a": 2.944, "c": 14.702}, "sites": [["V", "1a", 0, 0, 0], ["V", "2g", 0, 0, 0.1997], ["V", "2g", 0, 0, 0.3996], ["Cr", "2h", 0.5, 0.5, 0.1002], ["Cr", "2h", 0.5, 0.5, 0.301], ["Mn", "1d", 0.5, 0.5, 0.5]], "relaxed_in": "r²SCAN", "starting_structure": "a calculated one from the Alexandria database"}, "ground_state": {"method": "r²SCAN", "program": "dft", "energy_above_hull_meV_per_atom": 21, "magnetic_order": "ferrimagnetic"}, "notes_on_the_results": {"notes": ["The free electrons' plasma energy is 5.29 eV (5.7 across c and 4.4 along c). The plasmon is given for light polarised across c, where the crystal conducts best. That polarisation's ε₁ first rises through zero at 1.30 eV, but with an ε₂ of 14 that is too damped to count as a plasmon. The lowest zero that is sharp, or has little loss, is the plasmon at 10.37 eV.", "Up to 8 eV, the mean ε₂ of the transitions between bands has local peaks of 34 at 3.1 eV and 4.7 at 7.3 eV. For light polarised across c, the ε₂ of the transitions between bands is already over 1 at 0.3 eV, the lowest energy that is looked at, so no onset is given. A clear window, in which it stays under 1 just above the plasmon, is looked for only where the plasmon lies under 5 eV.", "At 633 nm, depending on the polarisation, it reflects 50% across c and 53% along c, a contrast of 2 points by the unrounded values.", "Between 0.5 and 5 eV, a small sphere of it in water absorbs with its most prominent peak at 1.24 eV, where its cross-section for each volume is 9.4 μm² per μm³ and ε is 1.8 + 11i for the polarisation that absorbs most. By 5 eV that cross-section has risen further, to 32. The sphere's plasmon needs ε₁ near −3.5 and a small ε₂.", "From 1.22 eV to 1.30 eV, ε₁ is negative for one polarisation and positive for another. But to count as hyperbolic it has to be larger in size than ε₂ in both, and no such range is 0.05 eV wide. Within that stretch it comes nearest at 1.25 eV, where ε is −2.8 + 14i across c and 2.4 + 11i along c."]}, "run_times": {"this_property": ["r²SCAN single point with independent-particle optics (10 atoms, 676 k-points, 338-point k-mesh for the optics, 161 bands, k·p interpolation between the k-points, spin-polarised): 4.9 min on 4 vCPUs (AMD EPYC)."]}}